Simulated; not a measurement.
{"formula": "Ca3Ge2P4", "space_group": "P2_1/c", "property": "electronic permittivity and Born charges", "method": {"name": "HSE06 perturbation theory, with the ions held, on the structure from r²SCAN", "program": "dft", "known_error": "In our tests of HSE06 on 19 crystals without moments, the electronic permittivity was typically 2% from the measured one, and at worst 35% too low."}, "notes": ["The structure's stability wasn't tested in HSE06."], "caution": "Some of these results are doubtful; see the notes after them.", "values": {"electronic_permittivity": null, "refractive_index": null, "principal_refractive_indices": null, "birefringence": null, "reflectance_below_the_gap": null, "electronic_polarisability_Å3_per_formula_unit": null, "electronic_permittivity_tensor": null, "born_charges_e": null}, "structure": {"cell": {"a": 7.127, "b": 17.474, "c": 7.056, "beta": 111.73}, "sites": [["Ca", "4e", 0.2157, 0.1831, 0.0117], ["Ca", "4e", 0.2571, 0.0607, 0.5115], ["Ca", "4e", 0.2622, 0.5596, 0.5043], ["Ge", "4e", 0.2092, 0.6259, 0.0303], ["Ge", "4e", 0.3187, 0.742, 0.9158], ["P", "4e", 0.0049, 0.5592, 0.7502], ["P", "4e", 0.0367, 0.6852, 0.224], ["P", "4e", 0.4905, 0.1974, 0.7731], ["P", "4e", 0.4998, 0.5661, 0.2448]], "relaxed_in": "r²SCAN", "starting_structure": "a measured one from the Crystallography Open Database"}, "ground_state": {"method": "r²SCAN", "program": "dft", "energy_above_hull_meV_per_atom": 0, "magnetic_order": "none"}, "notes_on_the_results": {"notes": ["Those differ slightly, which adds to the error of any difference between the runs, and can by itself fail a check.", "The numbers that follow are only as calculated, and are too unsure to count as results. The response to a field didn't converge with the k-points of our usual mesh, and no finer one was run.", "Electronic permittivity ε∞, with the ions held: 8.25 along b, and from 7.87 to 8.89 in the plane of a and c, with a mean of 8.34. Well below the gap and above the vibrations, the mean gives a refractive index of 2.887, and the birefringence is 0.175.", "Born charges in e, as means over directions, with their range over an element's sites: Ca +2.38 to +2.49, Ge +1.72 to +1.97, P −2.93 to −2.46.", "Where the gap without exact exchange is narrow or closed, as it is here, HSE06's electronic permittivity can be far off.", "The remaining notes are on the crystal's structure and ground state.", "At its size, the gap in r²SCAN is typically 20 to 40% too narrow, by our tests, and can be under half the real one."]}, "run_times": {"this_property": ["HSE06 single point (36 atoms, 12 k-points): 92 s on 16 vCPUs (Intel Xeon).", "HSE06 DFPT permittivity and Born charges with their ground state (36 atoms, 12 k-points): 51 min on 32 vCPUs (Intel Xeon).", "r²SCAN DFPT permittivity and Born charges with their ground state (36 atoms, 12 k-points): 5.2 min on 16 vCPUs (Intel Xeon).", "r²SCAN DFPT permittivity and Born charges with their ground state (36 atoms, 30 k-points, further k-points of its own for the field's response): 7.1 min on 16 vCPUs (AMD EPYC).", "Together these used 31 vCPU-hours."]}}